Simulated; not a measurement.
{"formula": "K2ZnSnF6", "space_group": "R-3", "property": "electric field gradients and quadrupole couplings", "method": {"name": "r²SCAN", "program": "dft", "known_error": "In our tests on 74 crystals, 83 quadrupole couplings of various elements lay typically 10% from the measured ones, and within 25% four times in five, though small ones can be far off."}, "notes": ["The gradients are for atoms at rest. Vzz is the tensor's principal value of largest size. A coupling is the size of eQVzz/h, for the isotope's tabulated quadrupole moment Q (Stone, IAEA, INDC(NDS)-0833, 2021).", "Spin–orbit coupling is left out, which can move the gradients at and beside Sn. In our tests it moved some heavy elements' by next to nothing, and Bi's in Bi₂Se₃ by over half.", "The remaining notes are on the crystal's structure and ground state.", "The gap of a halide in r²SCAN is typically 25 to 35% too narrow, by our tests."], "structure": {"cell": {"a": 6.179, "c": 14.51}, "sites": [["K", "6c", 0, 0, 0.2433], ["Zn", "3a", 0, 0, 0], ["Sn", "3b", 0, 0, 0.5], ["F", "18f", 0.0314, 0.4474, 0.747]], "relaxed_in": "r²SCAN", "starting_structure": "a calculated one from the Alexandria database"}, "values": {"sites": {"K": {"Vzz_1e21_V_per_m2": 1.06, "asymmetry": 0.0, "isotope": "39K", "quadrupole_coupling_size_MHz": 1.55, "highest_NQR_line_MHz": 0.775}, "Zn": {"Vzz_1e21_V_per_m2": 0.33, "asymmetry": 0.0, "Vzz_axis": "along c", "isotope": "67Zn", "quadrupole_coupling_size_MHz": 0.98, "highest_NQR_line_MHz": 0.294}, "Sn": {"Vzz_1e21_V_per_m2": 2.25, "asymmetry": 0.0}, "F": {"Vzz_1e21_V_per_m2": 6.67, "asymmetry": 0.05}}}, "ground_state": {"method": "r²SCAN", "program": "dft", "energy_above_hull_meV_per_atom": 99, "magnetic_order": "none"}, "run_times": {"this_property": ["r²SCAN single point with electric field gradients (10 atoms, 6×6×6 k-mesh): 14 s on 4 vCPUs (Intel Xeon)."]}}